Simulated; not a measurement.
{"formula": "Nb2WO6", "space_group": "P4_2/mnm", "property": "refractive index and optical absorption", "method": {"name": "r²SCAN+U by independent particles, moved to HSE06's gap, without excitons, local fields, phonons or spin–orbit coupling", "program": "dft", "known_error": "We have no test on magnets, and in our tests on 54 other crystals with direct gaps over 1.2 eV, it missed the refractive index measured below the gap by 3% on average."}, "notes": ["In a magnet one shift for all transitions is crude, and those within an ion's own shell, which colour many such crystals, are missing. If p, d or f levels of W form a band edge, spin–orbit coupling mixes them, which can brighten a weak or forbidden transition, though not one that parity forbids, and can shrink the spread between polarisations.", "Spin–orbit coupling, which is left out, may change the gap and this spectrum.", "The onsets share the error of HSE06's gap. In our one test on a magnet of a 4d or 5d metal HSE06's gap was about 2 eV wider than the measured one, and in 44 magnetic insulators of 3d metals it missed by 0.7 eV on average.", "Coordinates of k are in the reciprocal axes of the conventional cell.", "The remaining notes are on the crystal's structure and ground state.", "The gap in r²SCAN+U may be too narrow, but a U on Mo or W can also open a gap in a crystal that is really a metal.", "The magnetic orders were compared without spin–orbit coupling, which is strong on W, and can change which is lowest.", "r²SCAN+U can choose the wrong magnetic order, or give one to a crystal that really has none."], "caution": "Some of these results are doubtful; see the notes after them.", "structure": {"cell": {"a": 4.844, "c": 9.114}, "sites": [["Nb", "4e", 0, 0, 0.3378], ["W", "2a", 0, 0, 0], ["O", "4f", 0.2995, 0.2995, 0], ["O", "8j", 0.2928, 0.2928, 0.328]], "relaxed_in": "r²SCAN+U (U = 3 eV on W)", "starting_structure": "a guess, made by putting other elements into another crystal's structure, and relaxing or resizing it with learned potentials"}, "values": {"refractive_index_at_long_wavelengths": 3.36, "electronic_permittivity": 11.3, "refractive_index_at_589_nm": 2.6, "refractive_index_at_589_nm_by_polarisation": {"across c": 2.74, "along c": 2.3}, "birefringence_at_long_wavelengths": 0.798, "birefringence_at_589_nm": 0.439, "abbe_number": null, "onset_of_direct_absorption_at_1_per_μm_eV": 0.89, "onset_above_band_gap_eV": 0.45, "onset_of_direct_absorption_at_10_per_μm_eV": 1.2, "direct_absorption_at_589_nm_per_μm": 45, "efficiency_of_an_ideal_solar_cell_0.5_μm_thick_by_direct_absorption_percent": 9.0}, "ground_state": {"method": "r²SCAN+U", "program": "dft", "energy_above_hull_meV_per_atom": 82, "magnetic_order": "antiferromagnetic", "kind_of_order_is_decided_in_this_method": false}, "notes_on_the_results": {"notes": ["Every transition is moved up by 0.14 eV, which makes the least direct gap 0.61 eV, as in HSE06. The band gap in HSE06 is 0.44 eV, and without phonons nothing is absorbed between the two.", "The transition across r²SCAN+U's least direct gap, at a point near k = (0.23, 0.23, 0.04), is forbidden or nearly so: its Kane energy 2|p|²/m is under 0.01 eV. No transition at that point up to 3.0 eV higher has a mean Kane energy of 1 eV.", "Some polarisation reaches 1 per μm at 0.85 eV, and at 1.11 eV all of them do, a spread of 0.26 eV. By axis, it is first reached at 1.11 eV across c and 0.85 eV along c.", "Up to 8 eV, the mean ε₂, smoothed by 0.1 eV, has peaks of 14 at 1.4 eV and 6.6 at 5.7 eV.", "Light of 589 nm lies above the direct gap, so the index there is the real part of a complex one, which we haven't tested and which can change fast with the wavelength. The mean index doesn't rise from 656 nm to 486, where it is 2.50 and 1.42, so it has no Abbe number.", "Sunlight (AM1.5G) offers 66.8 mA/cm² above the band gap of 0.44 eV, of which a film 500 nm thick on a mirror, with no reflection at its front, absorbs 52.3 by direct transitions. With only the radiative loss of a perfect absorber with that gap, a film's efficiency would be 9.0%.", "Where absorption is strong near so narrow a direct gap, a small error in that gap changes the index greatly, even at long wavelengths. So the index, the permittivity and any birefringence may be far off.", "HSE06 can hold up moments and open a false gap in a compound of a 4d or 5d metal that is really a metal, as many ruthenates and molybdates are.", "The remaining notes are on the crystal's structure and ground state.", "The lowest calculated mixture of competing phases rests on the fitted energy of W, with which that metal's compounds are usually off by 0.1 eV for each of its atoms, and seldom by over 0.3. Alloys and other metal-rich compounds of W are left out in r²SCAN+U, and one of them might lower the mixture.", "Against the structure on which the magnetic orders were first compared, the lowest one's relaxation strains the crystal by up to 3.7% and shifts atoms by up to 0.12 Å."]}, "run_times": {"this_property": ["HSE06 single point with band energies, 7 runs (18 atoms, 75 k-points, spin-polarised): from 76 s (bands at 1 k-point) to 2.6 min (bands at 18 k-points) on 16 vCPUs (Intel Xeon), summing to 14 min.", "PBEsol+U single point, 2 runs (18 atoms, 18 k-points, spin-polarised): 12 to 20 s each on 4 vCPUs (Intel Xeon).", "PBEsol+U search for the lowest filling of the orbitals (18 atoms, 18 k-points, spin-polarised, light settings): 3.3 min on 4 vCPUs (Intel Xeon).", "r²SCAN+U single point with independent-particle optics (18 atoms, 192 k-points, 48-point k-mesh for the optics, 155 bands, k·p interpolation between the k-points, spin-polarised): 60 s on 16 vCPUs (Intel Xeon).", "r²SCAN+U single point with independent-particle optics (18 atoms, 192 k-points, 1 k-point for the optics, 51 empty bands, spin-polarised): 30 s on 16 vCPUs (Intel Xeon).", "Together these used 4.3 vCPU-hours."]}}